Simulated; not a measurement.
{"material": "rutile TiO₂ with 1 Mg for Ti and 1 O vacancy in 12 formula units, in the lowest arrangement found, stress-free", "wanted": "its energy against competing phases", "series": ["rutile TiO₂ with n times 1 Mg for Ti and 1 O vacancy, in the lowest arrangement found, stress-free: the share changes", "rutile TiO₂ with 1 M for Ti and 1 O vacancy in 12 formula units, in the lowest arrangement found, stress-free: M changes"], "method": "Plane-wave PAW DFT in VASP 6.6.1 (a patched build, r10), at 0 K and without spin, in a neutral periodic cell, Ti₁₁MgO₂₃. It has a cutoff of 600 eV, mostly the GW potentials, a correction for Pulay stress, and 8 k-points, moved a quarter of a step off Γ. The learned potential PET-MAD relaxed all 8 distinct arrangements of the added and missing atoms. It then searched for distortions from 178 shaken starts, and PBEsol relaxed its lowest 2 minima and went on from the lowest. The arrangements had two searches, of which the second and longer favoured symmetric ones, and replaced the first only if PBEsol put it 3 meV per formula unit lower. Each functional relaxed the atoms and the lattice itself, and went on downhill wherever a vibration at Γ was unstable, alone or with a strain, whose stiffness was taken from the learned potential. So only distortions with this cell's period were tried. Each other phase has its own search and relaxations, in a cell and on a k-mesh of its own. The α-PbO₂-type cell had no test of its vibrations in DFT. HSE06's energies are for the r²SCAN+rVV10 structures, as PBEsol's on a fine k-mesh plus the hybrid's change from it on a coarse one.", "definitions": "A formula unit is that of the undoped host, TiO₂, with its share of any added or missing atoms. Energies have no zero-point or thermal part, and no surfaces. A cell's framework is the bonds of the cations on Ti's sites, up to 1.3 times each one's mean length. The cell counts as its phase while it keeps most of the ideal framework's bonds, gains few others, and keeps roughly its shape, so it may be tilted, distorted, or rebuilt around a dopant. Coordinations are Hoppe's effective ones.", "known_errors": ["Against measurements, where the first method is judged by marks that were set beforehand.", "The enthalpy from undoped rutile to anatase, brookite and α-PbO₂-type TiO₂, in r²SCAN+rVV10, PBEsol, the LDA and HSE06: 3 changes are off by 169%, 287%, 240% and 305% of their mean size (mark 50%); the sign is right in 0, 0, 0 and 0 of 3 (mark 100%). That misses.", "Every method here puts undoped anatase, brookite and α-PbO₂-type TiO₂ below rutile, though all three are measured to lie above it.", "In four cases, finer k-meshes moved these energies by up to 1.5 meV per formula unit (6% of that difference), and HSE06's by up to 4 meV (1% of that one).", "A doped cell is one arrangement, and not an average over them. So the arrangement, and the cell's shape, can decide the sign of a change, and of a trend with the share.", "The learned potential slightly favours polar forms. Of the first 135 cells that were searched again from another seed, two ended lower, by 1 and 4 meV per formula unit. "], "the anatase phase's energy over the rutile one's, in meV per formula unit": {"r²SCAN+rVV10": -4.6, "PBEsol": -61.1, "LDA": -25.8, "HSE06": -97.3, "methods_agree_on_the_sign": "yes"}, "the α-PbO₂-type phase's energy over the rutile one's, in meV per formula unit": {"r²SCAN+rVV10": -10.1, "PBEsol": -4.5, "LDA": -12.7, "HSE06": 9.6, "methods_agree_on_the_sign": "no"}, "changes": {"from": "rutile TiO₂, stress-free", "the anatase phase's energy over the rutile one's, in meV per formula unit": {"r²SCAN+rVV10": -0.3, "PBEsol": 1.7, "LDA": 8.8, "HSE06": -6.0, "methods_agree_on_the_sign": "no"}, "the α-PbO₂-type phase's energy over the rutile one's, in meV per formula unit": {"r²SCAN+rVV10": 16.5, "PBEsol": 17.9, "LDA": 15.8, "HSE06": 15.8, "methods_agree_on_the_sign": "yes"}}, "each_phase_in_r²SCAN+rVV10": {"rutile": {"space_group": "Pm", "a_b_c_A": [4.594, 4.594, 2.967], "volume_per_formula_unit_A3": 31.31, "mean_bond_A_and_coordination": {"Ti": [1.939, 5.6], "Mg": [1.981, 5.0]}, "framework's_bonds": {"ideal": 69, "lost": 0, "new": 0}, "largest_shift_from_an_ideal_site_A": 0.38, "HSE06_gap_eV": 3.58}, "anatase": {"space_group": "P1", "a_b_c_A": [3.74, 3.82, 9.741], "volume_per_formula_unit_A3": 34.8, "mean_bond_A_and_coordination": {"Ti": [1.926, 5.6], "Mg": [1.987, 4.9]}, "framework's_bonds": {"ideal": 69, "lost": 1, "new": 0}, "largest_shift_from_an_ideal_site_A": 1.23, "HSE06_gap_eV": 4.16}, "α-PbO₂-type": {"space_group": "P1", "a_b_c_A": [4.528, 5.51, 4.918], "volume_per_formula_unit_A3": 30.67, "mean_bond_A_and_coordination": {"Ti": [1.93, 5.3], "Mg": [1.982, 5.0]}, "framework's_bonds": {"ideal": 69, "lost": 0, "new": 0}, "largest_shift_from_an_ideal_site_A": 0.3, "HSE06_gap_eV": 4.33}}, "run_times": ["a search with the learned potential PET-MAD, 3 runs (35 atoms): 134 to 274 s each on 16 vCPUs (AMD EPYC, Intel Xeon).", "a search with the learned potential PET-MAD, 3 runs (35 atoms): 310 to 666 s each on 32 vCPUs (AMD EPYC).", "PBEsol relaxation in VASP, 17 runs (35 atoms): 306 to 1,282 s each on 32 vCPUs (AMD EPYC, Intel Xeon).", "PBEsol forces on displaced atoms in VASP, 23 runs (35 atoms): 1,086 to 5,025 s each on 32 vCPUs (AMD EPYC, Intel Xeon).", "r²SCAN+rVV10 relaxation in VASP, 4 runs (35 atoms): 795 to 1,337 s each on 32 vCPUs (AMD EPYC, Intel Xeon).", "PBEsol permittivity and Born charges by perturbation theory in VASP, 3 runs (35 atoms): 1,348 to 2,420 s each on 32 vCPUs (AMD EPYC, Intel Xeon).", "r²SCAN+rVV10 forces on displaced atoms in VASP, 16 runs (35 atoms): 687 to 2,096 s each on 32 vCPUs (AMD EPYC, Intel Xeon).", "r²SCAN+rVV10 relaxation under constant forces in VASP, 6 runs (35 atoms): 748 to 1,490 s each on 32 vCPUs (AMD EPYC).", "r²SCAN+rVV10 levels on a fine mesh in VASP (35 atoms): 369 s on 32 vCPUs (Intel Xeon).", "PBEsol relaxation under constant forces in VASP, 2 runs (35 atoms): 971 to 990 s each on 32 vCPUs (AMD EPYC).", "PBEsol levels on a fine mesh in VASP, 4 runs (35 atoms): 266 to 439 s each on 32 vCPUs (AMD EPYC).", "LDA relaxation in VASP, 3 runs (35 atoms): 479 to 741 s each on 32 vCPUs (AMD EPYC).", "LDA forces on displaced atoms in VASP, 7 runs (35 atoms): 463 to 2,138 s each on 32 vCPUs (AMD EPYC).", "LDA permittivity and Born charges by perturbation theory in VASP (35 atoms): 737 s on 32 vCPUs (AMD EPYC).", "LDA relaxation under constant forces in VASP, 2 runs (35 atoms): 573 to 745 s each on 32 vCPUs (AMD EPYC, Intel Xeon).", "LDA levels on a fine mesh in VASP (35 atoms): 208 s on 32 vCPUs (Intel Xeon).", "HSE06 single point in VASP, 3 runs (35 atoms): 778 to 1,610 s each on 32 vCPUs (AMD EPYC, Intel Xeon).", "dielectric-dependent hybrid single point in VASP (35 atoms): 1,210 s on 32 vCPUs (AMD EPYC).", "forces on displaced atoms in VASP, with no result as it passed its time limit: 9,004 s on 32 vCPUs (Intel Xeon)."]}